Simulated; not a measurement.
{"formula": "CsCrVI6", "space_group": "P312", "property": "refractive index and optical absorption", "method": {"name": "r²SCAN+U+rVV10 by independent particles, moved to HSE06's gap, without excitons, local fields, phonons or spin–orbit coupling", "program": "dft", "known_error": "We have no test on magnets, and in our tests on 54 other crystals with direct gaps over 1.2 eV, it missed the refractive index measured below the gap by 3% on average."}, "notes": ["In a magnet one shift for all transitions is crude, and those within an ion's own shell, which colour many such crystals, are missing. If p, d or f levels of I form a band edge, spin–orbit coupling mixes them, which can brighten a weak or forbidden transition, though not one that parity forbids.", "HSE06 can hold up moments and open a false gap in a compound that is really a metal, as many with one d electron or a mixed valence are.", "The onsets share the error of HSE06's gap. In our tests on 44 magnetic insulators of 3d metals, HSE06 missed the measured gap, mostly an edge of absorption, by 0.7 eV on average, and was usually too wide.", "Coordinates of k are in the reciprocal axes of the conventional cell.", "The remaining notes are on the crystal's structure and ground state.", "In our tests on five chlorides and bromides, the gap in r²SCAN with a U was up to 1.5 eV too narrow.", "r²SCAN+U+rVV10 can choose the wrong magnetic order, or give one to a crystal that really has none."], "caution": "Some of these results are doubtful; see the notes after them.", "structure": {"cell": {"a": 7.176, "c": 8.693}, "sites": [["Cs", "1a", 0, 0, 0], ["Cr", "1d", "1/3", "2/3", 0.5], ["V", "1f", "2/3", "1/3", 0.5], ["I", "6l", 0.0087, 0.3635, 0.6825]], "relaxed_in": "r²SCAN+U+rVV10 (U = 1 eV on Cr and 1 eV on V)", "starting_structure": "a calculated one from the Alexandria database"}, "values": {"refractive_index_at_long_wavelengths": 2.08, "electronic_permittivity": 4.31, "refractive_index_at_589_nm": 1.96, "refractive_index_at_589_nm_by_polarisation": {"across c": 1.9, "along c": 2.08}, "birefringence_at_long_wavelengths": 0.113, "birefringence_at_589_nm": 0.184, "abbe_number": null, "onset_of_direct_absorption_at_1_per_μm_eV": 1.66, "onset_above_band_gap_eV": 0.03, "onset_of_direct_absorption_at_10_per_μm_eV": 2.49, "direct_absorption_at_589_nm_per_μm": 1.2, "efficiency_of_an_ideal_solar_cell_0.5_μm_thick_by_direct_absorption_percent": 22.9}, "ground_state": {"method": "r²SCAN+U+rVV10", "program": "dft", "energy_above_hull_meV_per_atom": 66, "magnetic_order": "ferromagnetic", "kind_of_order_is_decided_in_this_method": false}, "notes_on_the_results": {"notes": ["Every transition is moved up by 0.76 eV, which makes the least direct gap 1.66 eV, as in HSE06. The band gap in HSE06 is 1.64 eV, and without phonons nothing is absorbed between the two.", "The transition across r²SCAN+U+rVV10's least direct gap, at a point near k = (0.66, −0.33, 0.09), is weak: its Kane energy 2|p|²/m is 0.02 eV, as a mean over polarisations (0.03 across c and 0.00 along c). No transition at that point up to 3.0 eV higher has a mean Kane energy of 1 eV.", "The polarisations' onsets lie close together: their spread, from where one reaches 1 per μm to where all do, is 0.01 eV.", "Up to 9 eV, the mean ε₂, smoothed by 0.1 eV, has 5 peaks, of which the lowest in energy and the most prominent are 1.3 at 1.9 eV, 1.9 at 2.6 eV, 3.4 at 4.7 eV and 3.6 at 5.9 eV.", "Light of 589 nm lies above the direct gap, so the index there is the real part of a complex one, which we haven't tested and which can change fast with the wavelength. The mean index rises by 0.0902 from 656 to 486 nm, for an Abbe number of 10.8, which doesn't count, since the crystal absorbs at or near those wavelengths.", "Sunlight (AM1.5G) offers 24.4 mA/cm² above the band gap of 1.64 eV, of which a film 500 nm thick on a mirror, with no reflection at its front, absorbs 18.7. With only the radiative loss of a perfect absorber with that gap, a film's efficiency would be 22.9%.", "The remaining notes are on the crystal's structure and ground state.", "The magnetic order is undecided, since the lowest states are too close to rank with confidence."]}, "run_times": {"this_property": ["HSE06 single point with band energies (9 atoms, 3×3×3 k-mesh, bands at 5 k-points, spin-polarised): 94 s on 16 vCPUs (Intel Xeon).", "r²SCAN+U+rVV10 single point with independent-particle optics (9 atoms, 150 k-points, 75-point k-mesh for the optics, 147 bands, k·p interpolation between the k-points, spin-polarised): 41 s on 16 vCPUs (Intel Xeon).", "r²SCAN+U+rVV10 single point with independent-particle optics (9 atoms, 150 k-points, 1 k-point for the optics, 27 empty bands, spin-polarised): 61 s on 16 vCPUs (Intel Xeon).", "Together these used 52 vCPU-minutes."]}}